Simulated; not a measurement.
{"series": "Re at charge +5 in amorphous films", "what_changes": "the film", "about": "These values are gathered from the members' own records, and the series may have further members that aren't given here. A pair of members is compared in the methods that have both. The methods disagree on it if two put it in opposite orders, each by more than any stated margin, and it's otherwise too close to tell if one is within that margin. Signs are counted likewise. A percentage is null where the mean size is within the margin. Agreement between methods doesn't show that they're right.", "quantities": [{"quantity": "the barrier to moving 10 Å from the lowest site, in eV", "methods_and_checks": ["Plane-wave PAW DFT, at Γ, as means over one to four periodic amorphous cells. The cells were quenched by a learned potential, or built by bond switching with an assumed chemistry and annealed by one, and then relaxed by DFT. r²SCAN found the structures. The other methods are single points at its lowest sites and its one or two highest tops, and may themselves prefer others. DD-PBE0 is PBE0 with 1/ε∞ of exact exchange. The guest is one added atom, and a charge is the whole cell's. The barriers missed their check, as singly charged ions' barriers in SiO₂ and As₂Se₃ were about a quarter too low, and most other films and charges are unchecked. Cells scatter by about 20%, and barriers over 2.8 eV are usually too high, as lower chains are missed."]}]}